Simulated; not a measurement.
{"material": "amorphous SiO₂/largely crystalline HfO₂ with an oxide layer of 75% Pm and 25% Pb", "family": "dipole layers between amorphous silica and largely crystalline hafnia", "design": {"dopant": "Pm", "codopant": "Pb", "share": 25}, "added_cations_1e14_per_cm2": {"Pb": 1.81, "Pm": 5.44}, "method": "Learned potentials made this structure. NEP89 quenched the two films, and PET-MAD relaxed them, and then, with every mass set to 25 u, melted the middle of the stack at 5000 K, held it at 3200 K for 4.5 ps, cooled it to 1400 K in 9 ps and then to 100 K, and relaxed it. r²SCAN in our DFT code at 500 eV (PAW, Γ point, dipole correction) then relaxed it for up to 12 steps, towards 0.12 eV/Å. Atoms tagged 0 stayed where the potentials put them, and those tagged 2 moved as one body. The undoped stacks' and crystalline oxides' values were calculated beforehand in our DFT code, with the same PAW files. A threshold shift is the vacuum step of a blank, which is the same stack with a layer of HfO₂, less this stack's. The learned potential is poor for open 4f shells, so it melted La in place of Pm, and only the DFT relaxation tells the two apart. There Pm is trivalent, with its 4f electrons held in the core, so their levels are left out of the gap.", "check_against_measurements": "This method missed its check: for six elements, differences between mean shifts were 0.32 V off, where 0.25 was allowed and predicting no change gives 0.44. That supports a large change's direction, and not its size. The other quantities are unchecked. No measured shift was compared for Pb. No measured shift was compared for Pm.", "limits": "There is no silicon channel, gate metal or fixed charge, and the layer was put at the interface by hand. The potentials have no explicit long-range electrostatics. PET-MAD's energies favour large dipoles more than r²SCAN's do, so it probably exaggerates differences between layers. The slab's free faces can set its gap. The melt's height is fixed by an assumed volume for each oxide, which the added thickness mostly repeats.", "note": "This is one small glass. Its step scatters from glass to glass by 0.6 to 1.2 V, depending on the layer, so only the mean of many is a prediction. A state's shares are as our DFT code divides it among the atoms, and another division would give other shares.", "caution": "Some of these results are doubtful; see the notes after them.", "zero_of_the_shifts": "The blank only adds HfO₂ to HfO₂, which should shift nothing, yet its vacuum step lies 0.26 ± 0.05 V from that of the stack with no layer, for an unknown cause. So the zero of these shifts is unsure by about that much, and those from the blank were mostly more negative than the measured ones.", "threshold_shift_of_all_cells_V": {"mean": -0.621, "standard_error": 0.069, "cells": 128, "mean_from_the_stack_with_no_layer": -0.356}, "r2SCAN": {"vacuum_step_hafnia_less_silica_eV": -0.714, "slab_gap_eV": 3.835, "highest_filled_state_shares": {"O": 0.77, "Si": 0.01, "Hf": 0.03, "Pm": 0.01, "Pb": 0.18}, "lowest_empty_state_shares": {"O": 0.54, "Si": 0.34, "Hf": 0.02, "Pm": 0.02, "Pb": 0.07}, "threshold_shift_V": -0.894, "largest_force_left_eV_per_angstrom": 0.548, "dopants": {"Pb": {"effective_coordination_number": 3.5, "oxygen_bond_angstrom": 2.323, "share_of_its_oxygens_on_Si": 0.62, "share_of_its_oxygens_on_Hf": 0.38}, "Pm": {"effective_coordination_number": 5.53, "oxygen_bond_angstrom": 2.365, "share_of_its_oxygens_on_Si": 0.38, "share_of_its_oxygens_on_Hf": 0.66}}, "Si_O_Si_bridges": 41, "oxygens_on_one_Si": 13, "O_O_bonds": 0}, "structure_from_the_learned_potentials": {"cell_angstrom": [10.5, 10.5, 29.0], "elements": "O O O Si O Si O Si O O O Si Si O Si O Si O O Si O O O Si Si O O O Si Si O Si O Si O Si O Si O Si O O Si O Si O O O O Si O O O O O O O O O O Si O Si O Si O O O O O Si O Hf Hf O Hf O O O O O O Hf O Hf Hf O Hf O Hf O O O O O Hf Hf Hf O O Hf O Hf O O O O Hf Hf O O O Hf O O O Hf O O Hf O O O Hf O O O O O O Hf O Hf O O O Hf O O Hf O O Hf O O Pm Pb Pm Pm O O O Pm Pm Pb O O O Pm O O O O", "tags": "1110100110100011111010010000001110010101011001001011010100111100100011102221121221221211112211121112121211212121221211222122212121112122121212211111111111111111111", "positions_angstrom": [[2.717, 5.744, 9.798], [1.27, 5.548, 11.82], [4.656, 0.425, 9.762], [3.048, 6.274, 8.363], [5.802, 5.749, 9.736], [3.704, 4.766, 5.897], [3.866, 1.414, 7.408], [7.389, 9.506, 16.141], [9.209, 10.179, 12.342], [5.513, 8.206, 5.283], [6.316, 6.109, 14.843], [8.765, 9.824, 6.215], [5.03, 0.634, 8.225], [2.208, 0.648, 5.459], [2.446, 9.604, 11.697], [10.174, 0.506, 16.612], [5.612, 7.198, 8.91], [8.176, 8.107, 11.193], [8.408, 1.612, 9.753], [8.962, 6.721, 6.407], [4.04, 7.474, 14.7], [8.94, 5.704, 7.686], [10.147, 10.12, 5.371], [1.289, 6.997, 12.571], [7.987, 1.631, 8.202], [7.657, 6.452, 5.436], [0.04, 3.918, 8.844], [5.44, 9.821, 7.333], [5.764, 9.775, 5.726], [8.961, 4.293, 8.483], [3.901, 10.26, 12.084], [6.655, 8.557, 11.502], [0.755, 1.328, 9.216], [3.611, 1.467, 5.807], [2.461, 5.691, 5.294], [5.625, 7.501, 14.418], [8.666, 0.412, 7.405], [5.09, 0.556, 11.325], [1.766, 6.825, 7.541], [0.901, 10.2, 9.108], [6.324, 6.992, 7.48], [8.128, 4.491, 9.86], [2.501, 4.789, 11.056], [6.371, 1.542, 8.275], [6.106, 6.777, 5.875], [6.481, 10.178, 11.608], [8.414, 3.063, 7.553], [5.112, 5.533, 5.471], [2.148, 9.767, 10.082], [1.471, 6.856, 5.932], [5.992, 8.242, 10.048], [10.155, 9.412, 9.88], [4.819, 0.511, 5.131], [1.272, 6.646, 14.121], [8.879, 8.308, 6.812], [3.787, 4.614, 11.957], [3.632, 4.993, 7.518], [3.628, 3.132, 5.485], [1.424, 10.406, 12.655], [7.371, 0.611, 15.771], [9.569, 8.955, 11.347], [6.039, 7.841, 12.809], [1.202, 9.896, 5.877], [1.726, 8.403, 5.398], [6.834, 4.963, 10.616], [1.096, 9.805, 7.482], [4.09, 7.516, 8.561], [7.354, 10.024, 5.399], [5.538, 1.981, 11.892], [1.984, 3.304, 10.56], [0.533, 2.772, 9.953], [10.402, 6.494, 5.665], [4.12, 9.435, 23.435], [9.377, 9.43, 23.447], [5.267, 0.682, 23.869], [0.413, 0.558, 18.487], [9.948, 6.27, 18.684], [0.341, 2.43, 22.051], [7.757, 3.719, 15.738], [5.592, 5.934, 22.05], [5.263, 4.185, 23.864], [7.372, 7.716, 20.183], [4.116, 5.931, 23.435], [8.123, 2.43, 21.864], [8.316, 2.524, 19.7], [1.458, 0.682, 22.333], [6.938, 4.193, 20.149], [2.873, 2.665, 16.235], [8.69, 8.711, 15.658], [8.136, 5.846, 19.669], [0.344, 9.432, 22.052], [8.118, 5.934, 21.864], [6.864, 0.606, 20.08], [1.646, 4.126, 20.187], [4.636, 9.792, 17.525], [1.453, 7.681, 22.329], [3.192, 5.809, 19.756], [2.982, 2.456, 19.774], [7.426, 5.831, 17.813], [2.827, 0.687, 23.808], [8.743, 2.082, 16.187], [0.02, 7.676, 23.862], [0.871, 7.736, 18.339], [5.262, 7.682, 23.866], [3.654, 4.646, 16.421], [9.433, 4.197, 19.946], [8.081, 0.682, 23.826], [1.998, 5.702, 15.795], [4.117, 2.431, 23.437], [0.483, 4.61, 16.455], [2.866, 5.928, 21.846], [9.396, 0.776, 19.848], [1.454, 4.18, 22.33], [2.872, 9.443, 21.847], [1.679, 0.854, 20.187], [5.598, 9.435, 22.056], [0.387, 4.367, 18.503], [4.46, 7.144, 19.294], [2.823, 4.183, 23.803], [9.375, 2.428, 23.447], [0.338, 5.929, 22.047], [1.875, 9.625, 18.083], [8.078, 7.683, 23.82], [6.708, 4.183, 22.346], [0.02, 4.179, 23.865], [1.961, 5.822, 18.151], [2.87, 2.43, 21.846], [4.156, 4.082, 19.322], [2.824, 7.684, 23.798], [7.216, 2.317, 17.992], [8.171, 9.532, 19.692], [9.756, 2.613, 18.035], [9.372, 5.928, 23.446], [2.487, 8.007, 12.072], [8.077, 4.181, 23.82], [8.127, 9.44, 21.865], [5.78, 0.84, 18.064], [0.024, 0.679, 23.867], [1.877, 2.432, 18.002], [6.712, 0.683, 22.35], [2.243, 3.764, 14.588], [5.597, 2.432, 22.056], [6.707, 7.683, 22.347], [1.572, 7.663, 16.433], [9.658, 1.8, 14.287], [3.68, 9.276, 19.652], [5.093, 3.917, 13.522], [5.764, 4.34, 17.445], [3.268, 9.349, 15.873], [1.808, 7.597, 20.14], [9.928, 9.101, 18.789], [10.22, 2.668, 11.358], [10.314, 9.896, 14.565], [1.249, 2.305, 13.213], [8.467, 5.873, 15.699], [10.461, 7.896, 12.213], [6.119, 8.81, 15.344], [7.249, 9.661, 17.808], [8.134, 1.737, 11.965], [6.808, 4.522, 12.087], [2.308, 1.039, 15.194], [4.417, 1.138, 19.479], [4.705, 2.102, 16.815]]}, "structure_after_r2SCAN": {"cell_angstrom": [10.5, 10.5, 29.0], "elements": "O O O Si O Si O Si O O O Si Si O Si O Si O O Si O O O Si Si O O O Si Si O Si O Si O Si O Si O Si O O Si O Si O O O O Si O O O O O O O O O O Si O Si O Si O O O O O Si O Hf Hf O Hf O O O O O O Hf O Hf Hf O Hf O Hf O O O O O Hf Hf Hf O O Hf O Hf O O O O Hf Hf O O O Hf O O O Hf O O Hf O O O Hf O O O O O O Hf O Hf O O O Hf O O Hf O O Hf O O Pm Pb Pm Pm O O O Pm Pm Pb O O O Pm O O O O", "tags": "1110100110100011111010010000001110010101011001001011010100111100100011102221121221221211112211121112121211212121221211222122212121112122121212211111111111111111111", "positions_angstrom": [[2.655, 5.71, 9.759], [1.571, 5.418, 11.907], [4.682, 0.438, 9.769], [3.048, 6.274, 8.363], [5.864, 5.862, 9.789], [3.704, 4.766, 5.897], [3.866, 1.414, 7.408], [7.334, 9.777, 15.66], [9.387, 9.94, 12.209], [5.513, 8.206, 5.283], [6.218, 6.308, 14.862], [8.765, 9.824, 6.215], [5.03, 0.634, 8.225], [2.208, 0.648, 5.459], [2.537, 9.616, 11.642], [10.332, 0.758, 16.112], [5.62, 7.24, 8.898], [8.164, 8.002, 11.061], [8.426, 1.592, 9.735], [8.962, 6.721, 6.407], [3.913, 7.634, 14.493], [8.94, 5.704, 7.686], [10.147, 10.12, 5.371], [1.366, 7.015, 12.193], [7.987, 1.631, 8.202], [7.657, 6.452, 5.436], [0.04, 3.918, 8.844], [5.44, 9.821, 7.333], [5.764, 9.775, 5.726], [8.961, 4.293, 8.483], [3.994, 10.286, 12.057], [6.674, 8.527, 11.396], [0.753, 1.377, 9.061], [3.611, 1.467, 5.807], [2.461, 5.691, 5.294], [5.527, 7.612, 14.249], [8.666, 0.412, 7.405], [5.218, 0.543, 11.298], [1.766, 6.825, 7.541], [0.87, 10.256, 9.049], [6.324, 6.992, 7.48], [8.102, 4.486, 9.834], [2.67, 4.672, 10.966], [6.371, 1.542, 8.275], [6.106, 6.777, 5.875], [6.589, 10.145, 11.595], [8.414, 3.063, 7.553], [5.112, 5.533, 5.471], [2.091, 9.919, 10.092], [1.471, 6.856, 5.932], [5.994, 8.39, 9.927], [10.064, 9.477, 9.654], [4.819, 0.511, 5.131], [1.061, 7.114, 13.757], [8.879, 8.308, 6.812], [4.096, 4.435, 11.594], [3.632, 4.993, 7.518], [3.628, 3.132, 5.485], [1.576, 10.28, 12.763], [7.411, 0.85, 15.163], [9.591, 8.816, 11.068], [5.974, 7.774, 12.635], [1.202, 9.896, 5.877], [1.726, 8.403, 5.398], [6.87, 5.016, 10.644], [1.096, 9.805, 7.482], [4.09, 7.516, 8.561], [7.354, 10.024, 5.399], [5.768, 1.949, 11.832], [2.044, 3.217, 10.511], [0.561, 2.758, 9.889], [10.402, 6.494, 5.665], [4.414, 9.947, 22.823], [9.671, 9.942, 22.835], [5.561, 1.194, 23.257], [0.634, 1.084, 17.943], [10.243, 6.784, 18.262], [0.635, 2.942, 21.438], [7.953, 3.9, 15.003], [5.887, 6.446, 21.438], [5.557, 4.697, 23.252], [7.633, 8.182, 19.568], [4.41, 6.444, 22.822], [8.417, 2.942, 21.252], [8.547, 3.005, 19.095], [1.752, 1.194, 21.72], [7.204, 4.657, 19.567], [3.128, 3.139, 15.736], [8.563, 8.858, 15.212], [8.396, 6.307, 19.054], [0.638, 9.944, 21.44], [8.412, 6.446, 21.251], [7.131, 1.131, 19.505], [1.945, 4.68, 19.573], [4.793, 10.36, 16.992], [1.747, 8.193, 21.716], [3.486, 6.382, 19.132], [3.276, 3.013, 19.18], [7.867, 6.017, 17.178], [3.121, 1.199, 23.196], [8.848, 2.294, 15.675], [0.314, 8.188, 23.25], [1.064, 8.252, 17.812], [5.557, 8.194, 23.253], [3.825, 5.086, 15.806], [9.704, 4.642, 19.343], [8.375, 1.194, 23.213], [2.201, 6.264, 15.299], [4.412, 2.944, 22.825], [0.531, 5.324, 15.968], [3.16, 6.44, 21.233], [9.639, 1.276, 19.283], [1.748, 4.692, 21.718], [3.166, 9.955, 21.235], [1.956, 1.367, 19.576], [5.892, 9.947, 21.443], [0.621, 4.848, 17.923], [4.693, 7.774, 18.714], [3.117, 4.695, 23.191], [9.669, 2.94, 22.835], [0.632, 6.441, 21.435], [2.12, 10.131, 17.501], [8.372, 8.195, 23.208], [7.002, 4.695, 21.734], [0.314, 4.691, 23.252], [2.251, 6.422, 17.491], [3.164, 2.942, 21.234], [4.426, 4.64, 18.644], [3.118, 8.196, 23.185], [7.473, 2.726, 17.368], [8.396, 10.012, 19.119], [10.01, 3.028, 17.404], [9.666, 6.44, 22.834], [2.626, 7.982, 11.769], [8.371, 4.693, 23.208], [8.421, 9.952, 21.252], [5.973, 1.32, 17.573], [0.318, 1.191, 23.255], [2.082, 2.98, 17.448], [7.006, 1.195, 21.737], [2.144, 4.029, 14.215], [5.891, 2.944, 21.444], [7.002, 8.195, 21.735], [1.535, 8.321, 15.825], [9.762, 1.838, 13.84], [3.793, 9.851, 19.045], [5.246, 3.688, 13.264], [6.002, 4.793, 16.732], [3.415, 9.831, 15.405], [2.088, 8.127, 19.55], [10.162, 9.595, 18.285], [10.28, 2.591, 11.285], [10.44, 9.704, 14.405], [1.316, 2.298, 13.051], [8.71, 6.048, 14.985], [10.605, 7.623, 11.407], [5.988, 9.058, 14.975], [7.363, 10.077, 17.305], [8.332, 1.512, 11.94], [6.928, 4.634, 12.132], [2.762, 1.43, 14.752], [4.642, 1.604, 19.017], [4.989, 2.666, 16.378]]}, "notes_on_the_results": {"known_limit": "Where our DFT code holds a lanthanide's 4f shell in the core, it uses pslibrary's PAW files with an added f projector. That projector was set by agreement with VASP, so a repeat in VASP isn't wholly independent. "}, "run_times": ["melt and quench of 2 cells with the learned potential PET-MAD, 64 runs (163 atoms): 2,333 to 4,987 s each on 4 vCPUs (AMD EPYC, Intel Xeon).", "r²SCAN relaxation in our DFT code, 128 runs (163 atoms): 156 to 1,598 s each on 16 vCPUs (AMD EPYC, Intel Xeon).", "HSE06 single point in our DFT code, 4 runs (163 atoms): 1,265 to 1,348 s each on 16 vCPUs (AMD EPYC, Intel Xeon)."]}